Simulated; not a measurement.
{"formula": "BaAgSb", "space_group": "P6_3/mmc", "property": "point defect", "of": {"defect": "O on Sb's site"}, "method": {"name": "HSE06 supercell at one k-point, with the atoms held where r²SCAN+rVV10 left them after a search in PBEsol, and corrected for its size", "program": "VASP 6.6.1, with our DFT code for the band gap and the permittivities, our DFT code for the step to the valence-band top, and pydefect 0.10.1 for the correction", "known_error": "Twenty donors' levels were 0.13 eV from measured ones on average, but the eight deeper than 0.1 eV were 0.3 off and the worst 1.2. Any check of this hybrid's levels against measurement, here or in the notes, used r²SCAN's step from the supercell's highest filled level to the valence-band top. None was repeated with the hybrid's own step, which is used here. That step is calculated in our DFT code, and is taken to be the same in VASP."}, "notes": ["Charges from +1 to −3 were calculated, in a supercell of 48 atoms whose images lie 9.7 Å apart. There, at one mean-value k-point, away from Γ, VASP relaxed 20 defect structures with PBEsol, and then, with r²SCAN+rVV10, the best at each charge that the defect held. A relaxation stops, often at its first step in the second functional, once it is predicted to gain under 4 meV more in the first or 8 meV in the second, and that gain is counted. One that runs out of steps may have up to 50 meV left. The size correction (after Kumagai and Oba) uses a static permittivity of 19 to 20 by axis.", "A shallow level's depth isn't the hybrid's own, since the model takes its mass and permittivity from the study in r²SCAN.", "The remaining notes are on the crystal's structure and ground state.", "With spin–orbit coupling a gap in r²SCAN+rVV10 is usually too narrow, so it needn't be nearer the real one than the gap without."], "caution": "Some of these results are doubtful; see the notes after them.", "structure": {"cell": {"a": 4.843, "c": 9.202}, "sites": [["Ba", "2a", 0, 0, 0], ["Ag", "2c", "1/3", "2/3", 0.25], ["Sb", "2d", "1/3", "2/3", 0.75]], "relaxed_in": "r²SCAN+rVV10", "starting_structure": "a calculated one from the Materials Project"}, "values": {"host_band_gap_eV": 0.51, "stable_charges": [0, -1], "transition_levels": [{"charges": "0/-1", "above_valence_band_eV": 0.0, "below_conduction_band_eV": 0.51, "kind": "shallow acceptor"}]}, "ground_state": {"method": "r²SCAN+rVV10", "program": "our DFT code", "energy_above_hull_meV_per_atom": 0, "magnetic_order": "none"}, "notes_on_the_results": {"notes": ["VASP then ran HSE06 on five of the defect's structures and on the perfect cell, with the atoms held. Those are the states that were stable in r²SCAN or might become so, and the hybrid hasn't tested any other charge. The valence-band top is the perfect cell's highest level, moved by HSE06's own step from its k-point to the true top, and the gap of 0.5 eV is HSE06's by our DFT code. These values leave out spin–orbit coupling, which narrows the ground state's gap by 0.16 eV. The step from the perfect cell's highest filled level to the valence-band top is 0.87 eV, by two HSE06 runs in our DFT code on r²SCAN+rVV10's structures: the perfect supercell at its one k-point, and the crystal's own cell on a k-mesh. Having only one k-point shifts that level, usually downwards through the exact exchange, and counting the step from it cancels that error.", "As the Fermi level rises through the gap, the defect's charge goes from 0 to −1. (0/−1) is shallow: no deeper state of its hole was found, and a hydrogen-like model with a calculated band mass of 0.16 free-electron masses binds it by under 0.01 eV. No positive state was found to be stable in the gap (though the crossing (+1/−1) lies only 0.14 eV inside the valence band).", "Counting from the valence-band top, the study from r²SCAN+rVV10's energies, in the same gap, has (0/−1) shallow, under 0.01 eV from the valence-band top by a hydrogen-like model.", "At a charge of −1, it has 1 Ag at 2.40 Å and 3 Ba at 2.47 Å, where Sb had 3 Ag at 2.80 Å and 6 Ba at 3.62 Å (of which 3 Ba are now 5.26 to 5.32 Å away and 3 Ag are now 3.73 to 3.76 Å away), and lies 2.2 Å off the site.", "At a charge of −1 it has moved so far that it is really an interstitial beside a vacancy. Only the nearest neighbours are listed, so longer bonds may be left out.", "The remaining notes are on the crystal's structure and ground state.", "In r²SCAN+rVV10, a gap as narrow as this crystal's is often half the real one, or less."]}, "run_times": {"this_property": ["Our DFT code, r²SCAN single point, 2 runs (6 atoms): 6 s (75 k-points) and 8 s (256 k-points) on 4 vCPUs (AMD EPYC).", "Our DFT code, r²SCAN single point with band energies, 4 runs (6 atoms): from 5 s (144 k-points, bands at 4 k-points) to 11 s (196 k-points, bands at 84 k-points) on 4 vCPUs (AMD EPYC), summing to 30 s.", "Our DFT code, HSE06 single point (6 atoms, 108 k-points): 20 s on 16 vCPUs (AMD EPYC).", "Our DFT code, r²SCAN DFPT Γ-point phonons, permittivity and Born charges with their ground state (6 atoms, 196 k-points, 726-point k-mesh for the density and further k-points of its own for the field's response): 65 s on 16 vCPUs (AMD EPYC).", "pydefect, finite-size charge corrections, 25 runs: 2 to 4 s each on 4 vCPUs, summing to 58 s.", "Our DFT code, HSE06 single point of the perfect supercell for the step to the valence-band top (48 atoms, 1 k-point): 33 s on 16 vCPUs (Intel Xeon).", "Our DFT code, HSE06 single point with band edges for the step to the valence-band top (6 atoms, 108 k-points): 65 s on 16 vCPUs (Intel Xeon).", "Its runs, timed or not, include those on the perfect crystal, and the semilocal search for the defect's structures."]}}